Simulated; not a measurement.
{"formula": "Ca2CrRhO6", "space_group": "P2_1/c", "property": "magnetic ground state among collinear orders", "method": {"name": "r²SCAN+U (U = 1 eV on Cr)", "program": "dft", "known_error": "On oxides and halides with a U in our tests, it told rightly whether a magnet has a net moment or is an antiferromagnet in 158 of 184, missed measured ordered moments by 0.3 μB on average, and gave an order to 10 of 11 that really have none. Its competing phases and elements may have used any of our builds. Put on one zero, their energies agreed within 0.13 meV per atom in nine of ten, but about one magnetic run in fifty ended in another state."}, "notes": ["The moments are spins alone, and a site's is that within a sphere whose radius is about 0.4 of its atom's shortest bond. That holds only a third to three quarters of a 4d or 5d ion's spin.", "A label such as O1 counts that element's sites, in the structure's order.", "The polarisation is averaged over about 0.1 eV."], "caution": "Some of these results are doubtful; see the notes after them.", "structure": {"cell": {"a": 5.302, "b": 5.453, "c": 9.228, "beta": 125.1}, "sites": [["Ca", "4e", 0.2612, 0.0531, 0.7492], ["Cr", "2a", 0, 0, 0], ["Rh", "2d", 0.5, 0, 0.5], ["O", "4e", 0.1607, 0.0234, 0.2472], ["O", "4e", 0.2426, 0.7055, 0.0446], ["O", "4e", 0.3411, 0.2003, 0.0449]], "relaxed_in": "r²SCAN+U (U = 1 eV on Cr)", "starting_structure": "a calculated one from the Alexandria database"}, "values": {"magnetic_order": "ferrimagnetic", "kind_of_order_is_decided_in_this_method": true, "net_moment_μB_per_formula_unit": 1.0, "magnetisation_T": 0.11, "site_moments_μB": {"Cr": 2.02, "Rh": -0.61, "O1": -0.11, "O2": -0.1, "O3": -0.11}, "spin_polarisation_at_fermi_level_percent": 100, "whole_band_gap_of_the_insulating_spin_eV": 1.85, "list_of_orders": [{"order": "parallel spins on Cr with Rh opposed", "energy_meV_per_magnetic_atom": 0}, {"order": "spins opposed in none of the Cr–Cr pairs at 5.30 Å, half at 5.36 Å and none at 5.45 Å", "energy_meV_per_magnetic_atom": 31}, {"order": "spins opposed in all of the Cr–Cr pairs at 5.30 Å, half at 5.36 Å and all at 5.45 Å (0.6 μB on only half of the Rh)", "energy_meV_per_magnetic_atom": 42}, {"order": "spins opposed in none of the Cr–Cr pairs at 5.30 Å, all at 5.36 Å and none at 5.45 Å", "energy_meV_per_magnetic_atom": 43}]}, "ground_state": {"method": "r²SCAN+U", "program": "dft", "energy_above_hull_meV_per_atom": 43}, "notes_on_the_results": {"notes": ["By their coarse meshes of k-points, the list's energies can be several meV off.", "Spins are opposed in all of the Cr–Rh pairs at 3.78 Å and in all at 3.80 Å. The pairs that O bridges at over 140° are Cr–O–Rh at 3.78 Å (152°) and 3.80 Å (151°), all opposed.", "This is the lowest state found from 25 collinear starts. The list's distances and energies, per Cr or Rh atom, are from rougher runs with fewer k-points, on the structure relaxed from parallel spins. With the two compared states relaxed and with the full k-points, the best other state of short period whose large spins aren't parallel (spins opposed in all of the pairs at 5.30 Å, half at 5.36 Å and all at 5.45 Å) lies 32 meV per Cr or Rh atom higher. An order that turns over less often, as with two layers up and two down, or unevenly, as with one spin in four, lies closer to parallel spins, at +28 meV per Cr or Rh atom with the full k-points, but isn't counted as the best other state. The list leaves out further states, from +44 up.", "The electrons with a U may settle in several states, and this is the lowest that a search found in this cell.", "It is a half-metal, with its gap in the minority spin.", "The crystal comes out as a metal with its U, which suits insulators: a U favours moments, and an order of charges or orbitals that would open a gap can be missed.", "The ground state leaves out spin–orbit coupling, which is strong on Rh, and can change or remove the moments, and with them the order and any gap."]}}